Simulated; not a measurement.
{"formula": "LiMgIn2Br5", "space_group": "Cmc2_1", "property": "orbital make-up of the electronic states", "method": {"name": "r²SCAN+rVV10, with Löwdin's projections of the states", "program": "our DFT code", "known_error": "In our tests on 61 crystals, our DFT code and VASP agreed within 0.05 eV on a centre and 1 point on a share nine times in ten, but another choice of orbitals often changes a share by 10 to 60% of itself, and typically moves a centre by 0.1 eV, or by 0.3 for an early metal's d and 0.7 for a metal's p."}, "notes": ["Our DFT code projects the states on free atoms' orbitals, made orthogonal by Löwdin's method, and our own script averages over energy, so counts and shares are approximate.", "A shell's centre is the mean energy of the middle 80% of its filled states, over all its element's atoms, and its marks are the means around their 10% and 90% points. Its count includes its share of the bonds, so a formally empty shell has one too.", "Energies are from the valence-band top, and states are counted down to −17 eV. A shell may have gaps between its marks, so its centre is a mean and needn't be a level. Weight in a distant band can pull a mark far out, and the centre too.", "The shares of the highest filled and the lowest empty state are means over any states that are degenerate with them. Those within 0.3 eV can differ, since a flatter band nearby can outweigh that state.", "The rest of the states lies in shells that aren't named, such as most elements' outer s, or in no orbital, as between the atoms. Most metals' empty p shells aren't projected on, so their neighbours' counts and shares take in part of that weight.", "These states are calculated without spin–orbit coupling, which would split Br 4p and In 5p.", "The remaining notes are on the crystal's structure and ground state.", "The gap of a halide in r²SCAN+rVV10 is typically 25 to 35% too narrow, by our tests."], "values": {"filled_shells": {"In 5s": {"electrons_per_atom": 1.9, "centre_eV": -2.75, "lower_mark_eV": -5.2, "upper_mark_eV": -0.5}, "In 5p": {"electrons_per_atom": 0.9, "centre_eV": null, "lower_mark_eV": null, "upper_mark_eV": -1.9}, "Br 4p": {"electrons_per_atom": 5.6, "centre_eV": -3.04, "lower_mark_eV": -4.6, "upper_mark_eV": -1.8}}, "shares_within_0.3_eV_of_the_valence_band_top_percent": {"Br 4p": 48, "In 5s": 47, "In 5p": 3, "the rest": 2}, "shares_within_0.3_eV_of_the_conduction_band_bottom_percent": {"In 5p": 80, "Br 4p": 7, "In 5s": 1, "the rest": 11}, "shares_of_the_highest_filled_state_percent": {"Br 4p": 50, "In 5s": 45, "In 5p": 3, "the rest": 2}, "shares_of_the_lowest_empty_state_percent": {"In 5p": 82, "Br 4p": 6, "the rest": 12}}, "structure": {"cell": {"a": 4.02, "b": 18.535, "c": 13.847}, "sites": [["Li", "4a", 0, 0.0575, 0], ["Mg", "4a", 0, 0.2921, 0.4224], ["In", "4a", 0, 0.3696, 0.1323], ["In", "4a", 0, 0.3955, 0.7702], ["Br", "4a", 0, 0.0039, 0.6568], ["Br", "4a", 0, 0.1488, 0.4438], ["Br", "4a", 0, 0.1911, 0.0539], ["Br", "4a", 0, 0.219, 0.7934], ["Br", "4a", 0, 0.4384, 0.3952]], "relaxed_in": "r²SCAN+rVV10", "starting_structure": "a calculated one from the Alexandria database"}, "ground_state": {"method": "r²SCAN+rVV10", "program": "our DFT code", "energy_above_hull_meV_per_atom": 35, "magnetic_order": "none"}, "notes_on_the_results": {"notes": ["Part of In 5p lies far down, among the s bands, which pull its lower mark down to −15.2 eV, and can pull its centre too, which comes out at −5.19 eV, so neither is given as a value."]}, "run_times": {"this_property": ["Our DFT code, r²SCAN+rVV10 single point with density of states (18 atoms, 147 k-points, 784-point k-mesh for the density of states): 3.1 min on 16 vCPUs (Intel Xeon)."]}}